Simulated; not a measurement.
{"material": "amorphous Si₆₈H₃₂ at 1.842 g/cm³", "nominal_atomic_percent": {"H": 32.0, "Si": 68.0}, "how_its_cells_were_made": "Learned potentials (NEPs) cooled 6 melts of about 131 atoms (starting temperature 2200 to 2400 K) at 4.8 to 21 K/ps, at the stated density. Of several coolings of each, the amorphous one of lowest energy was annealed by the learned potential PET-MAD. The amorphous ones were 6 from NEP89. VASP, in r²SCAN+rVV10 without spin, then relaxed each glass's atoms at 0 K. Springs hindered gas molecules from forming while it was hot. The density is an input. So fast a quench leaves far more dangling bonds than a real film has, and the composition may really crystallise or unmix.", "caution": "Some of these results are doubtful; see the notes after them.", "cell": "Number 3 of 6. One cell's values scatter about the glass's.", "atoms_in_the_cell": {"H": 42, "Si": 89}, "structure": {"method": "A learned potential's quench, last relaxed in r²SCAN+rVV10 by our DFT code.", "cubic_cell_side_angstrom": 13.184, "positions_angstrom": {"H": [[4.47, 2.44, 1.45], [5.71, 0.02, 11.06], [8.12, 0.21, 10.83], [0.91, 5.3, 1.4], [5.4, 8.19, 3.7], [12.28, 8.09, 11.28], [9.05, 4.23, 1.05], [1.63, 3.81, 3.72], [7.93, 5.34, 3.82], [6.8, 5.29, 0.84], [12.89, 6.87, 0.96], [8.48, 1.8, 12.23], [7.14, 2.74, 2.56], [1.52, 2.21, 11.31], [11.16, 2.95, 10.7], [12.16, 5.93, 4.69], [2.51, 6.11, 2.67], [12.8, 5.29, 8.39], [10.12, 2.86, 5.53], [9.63, 5.63, 7.31], [11.75, 2.8, 7.54], [7.91, 3.95, 11.84], [4.32, 3.91, 10.04], [0.33, 4.24, 10.44], [11.15, 3.08, 3.42], [3.57, 5.64, 8.48], [4.31, 1.79, 3.83], [6.21, 2.75, 4.92], [5.12, 5.65, 2.48], [2.99, 1.85, 12.84], [8.58, 1.52, 6.68], [8.81, 3.81, 8.32], [2.5, 4.02, 0.2], [2.15, 3.64, 9.13], [11.38, 4.55, 0.57], [0.35, 3.61, 5.75], [4.05, 1.5, 10.92], [6.27, 1.61, 7.31], [6.85, 5.02, 5.83], [0.73, 7.09, 5.85], [4.5, 4.12, 12.44], [12.45, 3.24, 2.32]], "Si": [[0.97, 0.9, 8.43], [6.44, 5.56, 7.16], [12.17, 6.58, 8.8], [3.09, 8.79, 0.87], [10.72, 2.08, 4.41], [7.38, 4.06, 8.71], [7.97, 7.01, 11.01], [10.11, 6.96, 2.46], [9.84, 6.9, 12.37], [10.64, 0.31, 9.16], [7.92, 6.74, 3.28], [1.3, 0.83, 4.52], [5.93, 13.05, 5.73], [8.12, 8.23, 5.11], [6.54, 8.69, 11.77], [11.72, 7.26, 4.15], [10.39, 8.31, 5.83], [3.46, 3.43, 6.34], [10.1, 5.26, 0.85], [7.55, 10.76, 11.79], [1.52, 10.59, 11.19], [8.96, 10.22, 9.86], [8.62, 8.03, 9.0], [0.31, 10.46, 9.18], [1.58, 3.12, 5.05], [11.12, 11.12, 9.08], [11.77, 6.69, 11.09], [4.57, 12.51, 0.67], [3.59, 7.84, 6.38], [6.5, 1.89, 8.75], [0.54, 10.15, 4.87], [4.04, 6.9, 11.15], [12.05, 1.33, 7.54], [11.36, 1.15, 0.14], [8.21, 0.38, 5.79], [0.4, 5.31, 11.47], [12.79, 8.37, 0.9], [0.74, 12.45, 12.19], [1.69, 11.96, 7.76], [10.47, 8.56, 0.78], [13.06, 2.49, 1.2], [3.5, 1.4, 0.98], [10.22, 6.94, 7.68], [1.05, 4.32, 0.29], [0.66, 1.12, 10.77], [0.69, 8.17, 8.76], [4.94, 8.76, 10.01], [8.66, 11.44, 6.5], [8.36, 11.97, 0.43], [1.29, 8.33, 6.47], [5.43, 11.91, 11.74], [4.02, 8.49, 4.22], [1.49, 1.08, 2.18], [0.31, 8.52, 3.16], [1.33, 8.71, 12.51], [9.91, 11.45, 3.46], [5.01, 7.74, 0.06], [9.16, 0.54, 3.69], [6.54, 12.61, 1.87], [3.77, 12.22, 8.84], [7.97, 10.45, 4.51], [9.0, 1.1, 0.25], [2.44, 7.59, 2.78], [4.95, 1.98, 5.17], [1.74, 7.12, 10.8], [10.71, 10.48, 6.82], [5.47, 11.43, 7.52], [3.08, 10.99, 1.7], [10.24, 10.85, 1.21], [4.1, 5.6, 7.08], [3.79, 10.72, 10.6], [4.31, 1.28, 9.48], [6.15, 6.35, 1.66], [2.67, 2.5, 8.32], [12.08, 12.11, 0.43], [12.28, 0.58, 5.31], [7.58, 11.52, 8.51], [1.07, 12.19, 1.31], [7.69, 1.43, 2.13], [2.12, 11.88, 5.33], [11.75, 11.48, 5.03], [8.24, 0.39, 9.35], [7.19, 4.83, 10.88], [3.81, 10.82, 3.98], [6.02, 11.61, 3.9], [7.08, 7.84, 7.21], [11.57, 1.53, 11.0], [5.16, 9.05, 7.65], [4.88, 4.74, 11.14]]}}, "density": {"method": "It's an input.", "g_per_cm3": 1.84}, "pressure": {"method": "The static pressure at that density, in r²SCAN+rVV10 by our DFT code.", "known_error": "It was within 1.5 GPa of VASP's in 19 films. It depends on the quench, and isn't a prediction of a deposited film's stress.", "gpa": 0.4}, "thermal_conductivity": {"method": "Calculated by the harmonic theory of Allen and Feldman, in r²SCAN+rVV10 without spin, by our plane-wave PAW DFT code. That relaxed the cell's atoms again at its volume, to 0.003 eV/Å, and found its force constants by perturbation theory, at 500 eV and the k-point (¼, ¼, ¼). They were interpolated to 4×4×4 wavevectors, with the long-ranged forces of the Born charges. A mode's diffusivity sums its couplings to the others by the heat flux, and we gave that sum's delta function a Gaussian's standard deviation of 1.1 meV, which is four spacings of the lower half of the modes. The modes have Bose–Einstein statistics, and the structure is frozen at every temperature. Anharmonicity, the long free paths of sound waves, any electrons' heat and a film's interfaces are left out.", "known_error": "It failed its check, and can read far too low. For 17 films of silicon nitride, silicon and carbon at room temperature, it gave a median 0.7 of the measured value, and 0.4 to 1.0 for eight in ten. It told them apart no better than one constant does. Hydrogenated silicon came out at a third of the measured value, and a bulk diamond-like carbon at under a tenth. Three carbon films read 0.8 to 1.5 at room temperature, and 0.4 to 0.9 at 100 K.", "cautions": ["Some of these results are doubtful; see the notes after them."], "at_300_k_w_per_m_k": 0.492, "along_x_y_and_z_at_300_k_w_per_m_k": [0.599, 0.344, 0.533], "by_temperature_w_per_m_k": {"100 K": 0.307, "150 K": 0.39, "200 K": 0.44, "250 K": 0.472, "300 K": 0.492, "400 K": 0.515, "500 K": 0.528, "600 K": 0.535}, "notes_on_the_results": {"cautions": ["In this cell, halving or doubling the Gaussian changes the value at 100 K by 11%."]}}, "dielectric_response": {"method": "Perturbation theory in r²SCAN+rVV10 by our DFT code, on a shifted 2×2×2 mesh, with the ions' part from the harmonic modes at Γ. One soft mode can dominate that part in a cell.", "known_error": "These weren't checked against measurements, and defect levels in a quenched cell's gap can inflate them. In 16 cells the electronic constant was a median 7% above that of a method in VASP, and the static one 11%.", "electronic_dielectric_constant": 8.6, "static_dielectric_constant": 9.45, "mean_born_charges_e": {"H": -0.54, "Si": 0.26}}, "notes_on_the_results": {"caution": ["Some or all of this glass's cells have partly unmixed, into domains about as wide as a cell. So the values can depend on the cell's size, and needn't be a uniform glass's."]}, "run_times": ["r²SCAN+rVV10 relaxation, perturbation theory with a field and Allen–Feldman sums in our DFT code (131 atoms): 2,094 s on 16 vCPUs (AMD EPYC)."]}